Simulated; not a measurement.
{"formula": "K3Mg2SbO6", "space_group": "C2/m", "property": "effective masses", "method": {"name": "r²SCAN without spin–orbit coupling or phonons, as the bare bands' conductivity masses, averaged over each edge's carriers at 300 K", "program": "The DFT code and BoltzTraP2 26.3.1", "known_error": "We have no test on bands as narrow as its holes', whose masses depend strongly on the functional, and whose real carriers often hop as small polarons, while in our tests the electrons' masses of 12 semiconductors were 8% off HSE06's."}, "notes": ["A carrier's mass is the harmonic mean over directions.", "The distance to the next band is the least at one k-point, among the states within 0.1 eV of the edge.", "Coordinates of k are in the reciprocal axes of the conventional cell.", "The remaining notes are on the crystal's structure and ground state.", "The gap in r²SCAN is typically 20 to 30% too narrow, by our tests."], "values": {"electron_mass_mₑ": 0.44, "electron_masses_by_direction_mₑ": {"at 5° from a": 0.4, "along b": 0.41, "at 5° from the normal to the ab plane": 0.51}, "electron_density_of_states_mass_mₑ": 0.43, "effective_density_of_conduction_states_at_300_K_per_cm3": 7.1e+18, "conduction_bottom_at": "Γ", "distance_to_the_next_conduction_band_eV": 2.47, "hole_mass_mₑ": 3.7, "hole_masses_by_direction_mₑ": {"at 7° from [101]": 2.2, "along b": 4.3, "at 2° from [10−1]": 8.2}, "hole_density_of_states_mass_mₑ": 5.6, "effective_density_of_valence_states_at_300_K_per_cm3": 3.3e+20, "valence_top_at": "zone-boundary point k = (0, 1, 0.5)", "distance_to_the_next_valence_band_eV": 0.0}, "structure": {"cell": {"a": 5.453, "b": 9.455, "c": 6.324, "beta": 106.63}, "sites": [["K", "2a", 0, 0, 0], ["K", "4g", 0, 0.3264, 0], ["Mg", "4h", 0, 0.1664, 0.5], ["Sb", "2d", 0, 0.5, 0.5], ["O", "4i", 0.2457, 0, 0.679], ["O", "8j", 0.2165, 0.3429, 0.6762]], "relaxed_in": "r²SCAN", "starting_structure": "a calculated one from the Alexandria database"}, "ground_state": {"method": "r²SCAN", "program": "dft", "energy_above_hull_meV_per_atom": 17, "magnetic_order": "none"}, "run_times": {"this_property": ["r²SCAN single point with band energies, 5 runs (12 atoms, 80 k-points): from 5 s (bands at 114 k-points) to 21 s (bands at 320 k-points) on 16 vCPUs, summing to 53 s.", "r²SCAN single point with band energies (12 atoms, 80 k-points, bands at 1 k-point): 5 s on 4 vCPUs (AMD EPYC).", "BoltzTraP2, band interpolation and Boltzmann transport (12 atoms, 6 bands, 556 irreducible k-points): 10 s on 4 vCPUs (Intel Xeon).", "Together these used 15 vCPU-minutes."]}}